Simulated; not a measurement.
{"formula": "Ti6GaN", "space_group": "R-3", "property": "surface energy and work function", "of": {"face": "(1 0 -1 1)", "termination": "half a plane of Ga, with Ti at 0.83 Å beneath it as cut"}, "method": {"name": "r²SCAN on a slab", "program": "dft", "known_error": "In our r²SCAN tests on four faces of Fe and Ni, work functions were 0.25 to 1.0 eV too low, and Fe's mean surface energy matched measurement; other magnets' are untested."}, "notes": ["The slab was started in the crystal's magnetic order, and no other was tried at the face.", "The surface stress is rough: in our test on one face of a metal, it went from 0.8 to 1.9 N/m with the mesh and the thickness.", "The cut leaves half of one plane on each side, and a face that ends in a whole plane can have very different values.", "The cut breaks 27.9 Ti–Ti (2.73 to 3.43 Å) and 23.9 Ti–Ga (2.81 to 2.94 Å) bonds per nm², for the two new faces together.", "The slab is bare and stoichiometric. A learned potential (PET-OMat) chose its cut and starting positions, from which r²SCAN relaxed it. A reconstruction may have been missed, and no other thickness was tried."], "caution": "Some of these results are doubtful; see the notes after them.", "values": {"surface_energy_J_per_m2": 2.15, "work_function_eV": 3.94, "tensile_surface_stress_averaged_over_directions_N_per_m": 1.7, "outer_atoms_move_out_from_slab_middle_A": {"Ga": -0.27}}, "structure": {"cell": {"a": 7.777, "c": 6.963}, "sites": [["Ti", "18f", 0.0837, 0.2527, 0.6596], ["Ga", "3a", 0, 0, 0], ["N", "3b", 0, 0, 0.5]], "relaxed_in": "r²SCAN", "starting_structure": "a calculated one from the Alexandria database", "slab": {"atoms": 96, "thickness_A": 14.5, "surface_cell": {"a": 6.46, "b": 15.55, "gamma": 90.0}}}, "ground_state": {"method": "r²SCAN", "program": "dft", "energy_above_hull_meV_per_atom": 66, "magnetic_order": "antiferromagnetic", "kind_of_order_is_decided_in_this_method": false}, "notes_on_the_results": {"notes": ["Those differ slightly, which adds to the error of any difference between the runs, and can by itself fail a check.", "Another cut of this face gives 2.15 J/m², as the mean of its two sides.", "The remaining notes are on the crystal's structure and ground state.", "The magnetic order is undecided, since the lowest states are too close to rank with confidence. DFT often gives a metal weak moments that the real one lacks, so this one's may not be real."]}, "run_times": {"this_property": ["The learned potential PET-OMat, first guess at the structure, which DFT may not use (16 atoms): 9 s on 4 vCPUs (Intel Xeon).", "The learned potential PET-OMat, screening and relaxations of candidate slabs, 4 runs: from 77 s (at most 96 atoms, 1 face) to 4.8 min (at most 96 atoms, 12 faces) on 16 vCPUs (AMD EPYC), summing to 9.2 min.", "r²SCAN relaxation in a fixed cell, with its SCF unconverged (80 atoms, 12 k-points, spin-polarised, cell with vacuum): 25 min on 16 vCPUs (AMD EPYC).", "r²SCAN relaxation in a fixed cell (80 atoms, 12 k-points, spin-polarised, cell with vacuum, 6 steps): 4.4 h on 32 vCPUs (Intel Xeon).", "r²SCAN single point, 2 runs (spin-polarised): 3.6 min (80 atoms, 27 k-points, cell with vacuum) and 5.0 min (16 atoms, 864 k-points) on 16 vCPUs (AMD EPYC).", "r²SCAN single point (16 atoms, 882 k-points, spin-polarised): 6 s on one H100 GPU.", "r²SCAN relaxation in a fixed cell, 2 runs (48 atoms, spin-polarised, cell with vacuum): 6.0 min (24 k-points, 10 steps) and 6.9 min (30 k-points, 6 steps) on 16 vCPUs (Intel Xeon).", "r²SCAN relaxation in a fixed cell (96 atoms, 18 k-points, spin-polarised, cell with vacuum, 6 steps): 17 min on 32 vCPUs (Intel Xeon).", "r²SCAN single point, 5 runs (spin-polarised): from 2.1 min (16 atoms, 918 k-points) to 30 min (96 atoms, 36 k-points, cell with vacuum) on 16 vCPUs (Intel Xeon), summing to 51 min.", "Together these used 179 vCPU-hours and 6 s of an H100.", "These runs were for 4 cuts of its faces together."]}}